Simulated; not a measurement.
{"formula": "PbWO3(SeO3)", "space_group": "P-1", "property": "relaxed structure and formation energy", "method": {"name": "r²SCAN", "program": "dft", "known_error": "On oxides and halides in our tests, it missed measured formation enthalpies by 0.07 eV per atom and volumes by 1% on average. Its competing phases and elements may have used any of our builds. Put on one zero, their energies agreed within 0.13 meV per atom in nine of ten, but about one magnetic run in fifty ended in another state."}, "notes": ["A learned potential took the relaxation's first steps, and DFT finished it. No distortion of lower symmetry was looked for, except any that an order of spins or orbitals brings, so the crystal may be unstable against one.", "The values with spin–orbit coupling rest on a further run, with no atom moved. All the others leave it out. In our tests on four compounds of Pb, formation energies lay 0.12 eV per atom below measured enthalpies on average without the coupling, and 0.03 below with it.", "The hull is built from a list of measured and predicted phases of these elements, in the same method. Most of those were relaxed by a learned potential and then loosely by DFT, which in a few left the potential's cell as it was.", "In our tests the cohesive energies of 22 transition metals missed by 0.4 eV per atom on average, and a compound carries its elements' errors in proportion.", "Without spin–orbit coupling, which lowers free atoms of Tl, Pb, Bi and Po, the cohesive energy is too high.", "A label such as Pb1 counts that element's sites, in the structure's order.", "The formation energy is relative to fcc Pb, bcc W, trigonal Se and O₂ molecules.", "Our list of phases has no other structure of this formula, so none was compared.", "The gap in r²SCAN is typically 20 to 30% too narrow, by our tests.", "With spin–orbit coupling a gap in r²SCAN is usually too narrow, so it needn't be nearer the real one than the gap without."], "caution": "Some of these results are doubtful; see the notes after them.", "values": {"formation_energy_eV_per_atom": -1.665, "energy_above_hull_meV_per_atom": 0, "cohesive_energy_eV_per_atom": 5.04, "band_gap_eV": 3.0, "gap_is_direct": false, "least_direct_gap_eV": 3.18, "density_g_per_cm3": 7.06, "volume_Å3_per_atom": 14.79, "magnetic_order": "none", "formation_energy_with_spin_orbit_eV_per_atom": -1.617, "band_gap_with_spin_orbit_eV": 2.88, "least_direct_gap_with_spin_orbit_eV": 3.05, "dimensions_of_bonding": 3, "is_polar": false, "nearest_neighbours_Å": {"Se–O": 1.7, "W–O": 1.73, "Pb–O": 2.46}, "neighbours": {"Pb1": "8 O at 2.49 to 2.79 Å", "Pb2": "8 O at 2.46 to 2.98 Å", "W1": "6 O (4 at 1.73 to 1.95 and 2 at 2.19 to 2.20 Å) [WO₆ octahedron, uneven bonds, angles 78 to 102°]", "W2": "6 O at 1.73 to 2.24 Å [WO₆ octahedron, uneven bonds, angles 80 to 101°]", "Se1 and Se2": "3 O at 1.70 to 1.73 Å [SeO₃ trigonal pyramid]", "O1, O2 and O6": "1 Se at 1.71 to 1.73 Å, 1 W at 2.14 to 2.20 Å (Se–O–W 135 to 136°) and 1 Pb at 2.57 to 2.69 Å", "O3 and O4": "1 Se at 1.70 to 1.71 Å and 2 Pb at 2.46 to 2.65 Å", "O5 and O10": "2 W at 1.93 to 1.95 Å (137 to 140° apart) and 1 Pb at 2.79 to 2.88 Å", "O7, O9 and O12": "1 W at 1.73 to 1.75 Å and 1 Pb at 2.49 to 2.58 Å (W–O–Pb 138 to 154°)", "O8": "1 Se at 1.73 Å, 1 W at 2.24 Å (Se–O–W 131°) and 2 Pb at 2.73 and 2.98 Å", "O11": "1 W at 1.78 Å and 2 Pb at 2.56 and 2.64 Å"}, "shortest_distances_of_other_pairs_Å": {"W–W": 3.61, "Pb–W": 3.81}, "lowest_mixture_of_other_formulas": [{"formula": "PbSeO3", "space_group": "P2_1/m", "share_of_atoms": 0.556, "formation_energy_eV_per_atom": -1.117, "structure_is_from": "the Materials Project"}, {"formula": "WO3", "space_group": "Pbcn", "share_of_atoms": 0.444, "formation_energy_eV_per_atom": -2.313, "structure_is_from": "the Materials Project"}], "energy_above_that_mixture_meV_per_atom": -16}, "structure": {"cell": {"a": 6.908, "b": 7.243, "c": 10.977, "alpha": 80.39, "beta": 79.71, "gamma": 90.06}, "sites": [["Pb", "2i", 0.1748, 0.2087, 0.1505], ["Pb", "2i", 0.2547, 0.3608, 0.4852], ["W", "2i", 0.3303, 0.0475, 0.7979], ["W", "2i", 0.3319, 0.5451, 0.8006], ["Se", "2i", 0.1143, 0.6915, 0.2189], ["Se", "2i", 0.2092, 0.8579, 0.534], ["O", "2i", 0.0174, 0.1103, 0.8047], ["O", "2i", 0.0242, 0.4784, 0.8207], ["O", "2i", 0.0302, 0.1752, 0.3938], ["O", "2i", 0.0685, 0.6314, 0.3788], ["O", "2i", 0.2344, 0.7886, 0.8221], ["O", "2i", 0.2934, 0.0305, 0.6056], ["O", "2i", 0.2994, 0.059, 0.9567], ["O", "2i", 0.3121, 0.6571, 0.6006], ["O", "2i", 0.3223, 0.4532, 0.9573], ["O", "2i", 0.3565, 0.3139, 0.732], ["O", "2i", 0.4134, 0.3891, 0.2455], ["O", "2i", 0.4182, 0.9964, 0.2383]], "relaxed_in": "r²SCAN", "before_relaxation": {"source": "a calculated one from the Materials Cloud three-dimensional crystals database, as copied in the data set Massive Atomic Diversity", "space_group": "P-1", "cell": {"a": 6.852, "b": 7.25, "c": 10.924, "alpha": 80.44, "beta": 79.61, "gamma": 89.98}, "sites": [["Pb", "2i", 0.1775, 0.2087, 0.1509], ["Pb", "2i", 0.2585, 0.3613, 0.485], ["W", "2i", 0.3278, 0.0485, 0.7961], ["W", "2i", 0.3283, 0.5457, 0.7985], ["Se", "2i", 0.1201, 0.6917, 0.2202], ["Se", "2i", 0.2076, 0.8598, 0.5309], ["O", "2i", 0.0152, 0.1099, 0.8044], ["O", "2i", 0.0214, 0.4814, 0.8173], ["O", "2i", 0.0348, 0.1718, 0.3945], ["O", "2i", 0.0749, 0.6347, 0.382], ["O", "2i", 0.2324, 0.7896, 0.8216], ["O", "2i", 0.2949, 0.0318, 0.6043], ["O", "2i", 0.2976, 0.0614, 0.9569], ["O", "2i", 0.3126, 0.657, 0.5988], ["O", "2i", 0.3188, 0.4524, 0.9572], ["O", "2i", 0.3551, 0.3146, 0.7297], ["O", "2i", 0.4115, 0.3903, 0.2474], ["O", "2i", 0.4158, 0.9946, 0.2405]]}}, "notes_on_the_results": {"notes": ["Through its 8 O, Pb1 shares edges with 1 Pb and 2 W, and corners with 4 W and 3 Se. Through its 8 O, Pb2 shares edges with 3 Pb and 3 W, and corners with 6 Se. Through its 6 O, W1 shares edges with 2 Pb, and corners with 2 Pb, 2 W (W–O–W 137 to 140°) and 2 Se. Through its 6 O, W2 shares edges with 3 Pb, and corners with 2 Pb, 2 W (W–O–W 137 to 140°) and 2 Se. Through its 3 O, Se1 shares corners with 4 Pb and 2 W. Through its 3 O, Se2 shares corners with 5 Pb and 2 W.", "The relaxed crystal is itself among the listed phases, one built by analogy with a form of PbMoSeO₆.", "No moments survive from a start with parallel spins.", "The band gap is indirect, from Γ to the zone-boundary point k = (0, 0.5, 0.5). The least direct gap lies at a point near k = (0, 0.4, 0.25). Here k is in the reciprocal axes of the conventional cell.", "Its band edges weren't searched for again with spin–orbit coupling, so its gap with that may be too wide."]}, "run_times": {"relaxation_and_ground_state": ["The learned potential PET-MAD, first guess at the structure, which DFT may not use (36 atoms): 22 s on 4 vCPUs (AMD EPYC).", "r²SCAN single point, 2 runs (36 atoms): 9 s (18 k-points) and 10 s (24 k-points, spin-polarised) on 16 vCPUs (AMD EPYC).", "r²SCAN relaxation, 2 runs (36 atoms): 30 s (80 k-points, 2 steps) and 33 s (24 k-points, 10 steps) on 16 vCPUs (AMD EPYC).", "r²SCAN single point with band energies, 3 runs (36 atoms, 24 k-points): from 13 s (bands at 30 k-points) to 31 s (bands at 107 k-points) on 16 vCPUs (AMD EPYC), summing to 59 s.", "r²SCAN+SOC single point with band energies (36 atoms, 18 k-points, bands at 14 k-points): 34 s on 16 vCPUs (AMD EPYC).", "Together these used 48 vCPU-minutes."]}}